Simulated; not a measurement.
{"formula": "Li2PdTeO6", "space_group": "Pnn2", "property": "effective masses", "method": {"name": "r²SCAN without spin–orbit coupling or phonons, as the bare bands' conductivity masses, averaged over each edge's carriers at 300 K", "program": "The DFT code and BoltzTraP2 26.3.1"}, "notes": ["A carrier's mass is the harmonic mean over directions.", "The distance to the next band is the least at one k-point, among the states within 0.1 eV of the edge.", "Coordinates of k are in the reciprocal axes of the conventional cell.", "The remaining notes are on the crystal's structure and ground state.", "In our tests on compounds of Rh, Ir, Pd, Pt or Au with oxygen or a halogen, the gap in r²SCAN was typically 30 to 50% narrower than HSE06's, which may itself be too wide."], "caution": "Some of these results are doubtful; see the notes after them.", "structure": {"cell": {"a": 4.824, "b": 5.139, "c": 8.337}, "sites": [["Li", "2a", 0, 0, 0], ["Li", "2b", 0, 0.5, 0.3966], ["Pd", "2a", 0, 0, 0.6033], ["Te", "2b", 0, 0.5, 0.7891], ["O", "4c", 0.2055, 0.334, 0.6148], ["O", "4c", 0.2102, 0.821, 0.7768], ["O", "4c", 0.2453, 0.3333, 0.9403]], "relaxed_in": "r²SCAN", "starting_structure": "a calculated one from the Open Quantum Materials Database"}, "values": {"electron_mass_mₑ": 3.6, "electron_masses_by_direction_mₑ": {"along c": 1.5, "along b": 12, "along a": 15}, "electron_density_of_states_mass_mₑ": 9.0, "effective_density_of_conduction_states_at_300_K_per_cm3": 6.7e+20, "conduction_bottom_at": "zone-boundary point k = (0.5, 0.5, 0.5)", "distance_to_the_next_conduction_band_eV": 0.0, "hole_mass_mₑ": 5.6, "hole_masses_by_direction_mₑ": {"along b": 2.5, "along a": 12, "along c": 18}, "hole_density_of_states_mass_mₑ": 7.0, "effective_density_of_valence_states_at_300_K_per_cm3": 4.7e+20, "valence_top_at": "zone-boundary point k = (0.5, 0.5, 0.5)", "distance_to_the_next_valence_band_eV": 0.0}, "ground_state": {"method": "r²SCAN", "program": "dft", "energy_above_hull_meV_per_atom": 5, "magnetic_order": "none"}, "notes_on_the_results": {"notes": ["The gap of these bands, 1.83 eV, is well under HSE06's with spin–orbit coupling, 3.19, so their edges may be other states than the real ones, or have other shapes.", "The remaining notes are on the crystal's structure and ground state.", "The crystal lies 5 meV per atom above another structure of this formula, one from our own calculations in space group R3."], "on_the_method": {"known_error": "We have no test on bands as narrow as its electrons' and holes', whose masses depend strongly on the functional, and whose real carriers often hop as small polarons."}}, "run_times": {"this_property": ["r²SCAN single point with band energies, 5 runs (20 atoms, 48 k-points): from 15 s (bands at 60 k-points) to 74 s (bands at 320 k-points) on 16 vCPUs (Intel Xeon), summing to 3.6 min.", "r²SCAN single point with band energies (20 atoms, 48 k-points, bands at 10 k-points): 14 s on 4 vCPUs (Intel Xeon).", "BoltzTraP2, band interpolation and Boltzmann transport (20 atoms, 7 bands, 562 irreducible k-points): 24 s on 4 vCPUs (AMD EPYC).", "Together these used 60 vCPU-minutes."]}}